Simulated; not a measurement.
{"formula": "Mg5Au3Sn", "space_group": "P6_3/mcm", "property": "electric field gradients and quadrupole couplings", "method": {"name": "r²SCAN", "program": "dft", "known_error": "These runs use's own PAW data, which differ from the ground state's."}, "notes": ["The gradients are for atoms at rest. Vzz is the tensor's principal value of largest size. A coupling is the size of eQVzz/h, for the isotope's tabulated quadrupole moment Q (Stone, IAEA, INDC(NDS)-0833, 2021). A site's number counts its element's sites in the structure's order.", "Spin–orbit coupling is left out, which can move the gradients at and beside Au and Sn. In our tests it moved some heavy elements' by next to nothing, and Bi's in Bi₂Se₃ by over half."], "caution": "Some of these results are doubtful; see the notes after them.", "values": {"sites": {"Mg1": {"Vzz_1e21_V_per_m2": -0.47, "asymmetry": 0.0, "isotope": "25Mg", "quadrupole_coupling_size_MHz": 2.25, "highest_NQR_line_MHz": 0.674}, "Mg2": {"Vzz_1e21_V_per_m2": 1.15, "asymmetry": 0.15, "isotope": "25Mg", "quadrupole_coupling_size_MHz": 5.55, "highest_NQR_line_MHz": 1.66}, "Au": {"Vzz_1e21_V_per_m2": -11.5, "asymmetry": 0.33, "Vzz_axis": "at right angles to c", "isotope": "197Au", "quadrupole_coupling_size_MHz": 152, "highest_NQR_line_MHz": 77.3}, "Sn": {"Vzz_1e21_V_per_m2": null}}}, "structure": {"cell": {"a": 8.19, "c": 6.005}, "sites": [["Mg", "4d", "1/3", "2/3", 0], ["Mg", "6g", 0.325, 0, 0.25], ["Au", "6g", 0.6467, 0, 0.25], ["Sn", "2b", 0, 0, 0]], "relaxed_in": "r²SCAN", "starting_structure": "a calculated one from the Alexandria database"}, "ground_state": {"method": "r²SCAN", "program": "dft", "energy_above_hull_meV_per_atom": 93, "magnetic_order": "none"}, "notes_on_the_results": {"notes": ["In 10²¹ V/m², Vzz comes out as +4.48 (asymmetry 0.00) at Sn. That isn't given as a value, since it changes much with the k-points.", "By Löwdin's projections in the DFT code, Au's d orbitals hold 9.81 electrons, and dxy + dx²−y² − (dxz + dyz)/2 − dz² is 0.00, with z along the axis of Vzz. These counts move charge from anions to cations, so they compare only between sites with like neighbours, and to about 0.03 electron. A positive imbalance makes Vzz more positive, but uneven p orbitals, which aren't counted, often outweigh it.", "The gradient at Au is less sure than the known error says. Those of linear gold(I) were 11 to 38% too small, and those of square-planar gold(III) up to 1.9 mm/s off, most of all where the measured one is near zero.", "At Mg1 and Mg2, a coarser mesh of k-points may change the gradient by up to a quarter, or by 0.04 × 10²¹ V/m² where it is small."]}, "run_times": {"this_property": ["r²SCAN single point with electric field gradients (18 atoms, 704 k-points): 94 s on 4 vCPUs (Intel Xeon).", "r²SCAN single point with electric field gradients on a coarser k-mesh as a check (18 atoms, 288 k-points): 71 s on 4 vCPUs (Intel Xeon).", "r²SCAN single point (18 atoms, 324 k-points): 5.1 min on 4 vCPUs (Intel Xeon).", "Together these used 31 vCPU-minutes."]}}